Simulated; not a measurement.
{"formula": "CoTiF6", "space_group": "R-3", "property": "magnetic ground state among collinear orders", "method": {"name": "r²SCAN+U (U = 2.3 eV on Co and 1.4 eV on Ti)", "program": "dft", "known_error": "On oxides and halides with a U in our tests, it told rightly whether a magnet has a net moment or is an antiferromagnet in 158 of 184, missed measured ordered moments by 0.3 μB on average, and gave an order to 10 of 11 that really have none. Its competing phases and elements may have used one too. Put on one zero, their energies agreed within 0.13 meV per atom in nine of ten, but about one magnetic run in fifty ended in another state."}, "notes": ["The moments are spins alone, and a site's is that within a sphere whose radius is about 0.4 of its atom's shortest bond.", "In our tests on five chlorides and bromides, the gap in r²SCAN with a U was up to 1.5 eV too narrow. We have tested no fluoride, whose gap may be several eV too narrow."], "caution": "Some of these results are doubtful; see the notes after them.", "values": {"magnetic_order": "antiferromagnetic", "kind_of_order_is_decided_in_this_method": true, "net_moment_μB_per_formula_unit": 0.0, "site_moments_μB": {"Co": [2.66, -2.66]}, "list_of_orders": [{"order": "the ground state's order (spins opposed in 2/3 of the Co–Co pairs at 5.19 Å and 1/3 at 5.39 Å)", "energy_meV_per_magnetic_atom": -1.4}, {"order": "spins opposed in none of the Co–Co pairs at 5.19 Å and all at 5.39 Å", "energy_meV_per_magnetic_atom": -1.3}, {"order": "spins opposed in 2/3 of the Co–Co pairs at 5.19 Å and 2/3 at 5.39 Å", "energy_meV_per_magnetic_atom": -0.2}, {"order": "parallel spins", "energy_meV_per_magnetic_atom": 0}]}, "structure": {"cell": {"a": 5.193, "c": 13.442}, "sites": [["Co", "3a", 0, 0, 0], ["Ti", "3b", 0, 0, 0.5], ["F", "18f", 0.0161, 0.4011, 0.2472]], "relaxed_in": "r²SCAN+U (U = 2.3 eV on Co and 1.4 eV on Ti)", "starting_structure": "a calculated one, made by putting other elements into a structure from the Materials Project or the Crystallography Open Database and relaxing it with the learned potential PET-OMat"}, "ground_state": {"method": "r²SCAN+U", "program": "dft", "energy_above_hull_meV_per_atom": 0}, "notes_on_the_results": {"notes": ["By their coarse meshes of k-points, the list's energies can be several meV off.", "Spins are opposed in 2/3 of the Co–Co pairs at 5.19 Å and in 1/3 at 5.39 Å. The spins form alternating (101) layers, 4.3 Å apart.", "This is the lowest state found from five collinear starts. The list's distances and energies, per Co, are from rougher runs with fewer k-points, on the structure relaxed from parallel spins. With the full k-points, and relaxed only where that promised a gain, this state lies 1.4 meV per Co below parallel spins. Relaxing this order promised next to no gain, so its structure is the one to which the parallel start relaxed. The list leaves out the state without moments, which lies at +2818.", "The electrons with a U may settle in several states, and this is the lowest that a search found in this cell."]}}